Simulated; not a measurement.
{"formula": "C9H11NOS", "space_group": "P-1", "property": "relaxed structure and formation energy", "method": {"name": "r²SCAN+rVV10", "program": "dft", "known_error": "On molecular and organic crystals with hydrogen in our tests, none with a Hubbard U, it put 14 formation energies 0.1 eV per atom below their measured enthalpies, and made volumes 5% too small, on average. Its competing phases and elements may have used any of our builds. Put on one zero, their energies agreed within 0.13 meV per atom in nine of ten, but about one magnetic run in fifty ended in another state."}, "notes": ["The hull is built from a list of measured and predicted phases of these elements, in the same method. Most of those were relaxed by a learned potential and then loosely by DFT, which in a few left the potential's cell as it was.", "The formation energy leaves out zero-point energy, which matters with so much hydrogen.", "The cohesive energy is relative to free atoms, and not to free molecules.", "An organic compound can lie far above the hull and still keep, since its bonds change only over high barriers.", "The groups are judged by their atoms' distances, and leave out bonds to metals.", "A label such as C1 counts that element's sites, in the structure's order.", "The formation energy is relative to graphite, H₂ molecules, O₂ molecules, N₂ molecules and orthorhombic S₈.", "Our list of phases has no other structure of this formula, so none was compared.", "In a crystal of molecules, the gap in r²SCAN+rVV10 was typically 35 to 45% narrower than by G₀W₀ in our tests."], "values": {"formation_energy_eV_per_atom": -0.083, "energy_above_hull_meV_per_atom": 218, "cohesive_energy_eV_per_atom": 4.68, "band_gap_eV": 3.08, "gap_is_direct": false, "least_direct_gap_eV": 3.12, "density_g_per_cm3": 1.41, "volume_Å3_per_atom": 9.31, "magnetic_order": "none", "covalent_groups_of_non_metals_per_formula_unit": {"C9H11NOS": 1}, "dimensions_of_bonding": 0, "is_polar": false, "nearest_neighbours_Å": {"C–H": 1.08, "C–N": 1.16, "C–O": 1.24, "C–C": 1.35, "C–S": 1.71}, "neighbours": {"C1, C3, C6, C7 and C9": "2 H at 1.09 to 1.10 Å (106 to 108° apart) and 2 C at 1.50 to 1.54 Å (C–C–C 112 to 116°)", "C2": "3 C (1 at 1.35, 1 at 1.47 and 1 at 1.50 Å)", "C4": "1 H at 1.08 Å, 1 C at 1.35 Å and 1 S at 1.75 Å (C–C–S 123°)", "C5": "1 O at 1.24 Å and 2 C at 1.47 and 1.50 Å", "C8": "1 N at 1.16 Å and 1 S at 1.71 Å (N–C–S 175°)", "H1, H2, H3, H4, H5, H6, H7, H8, H9, H10 and H11": "1 C at 1.08 to 1.10 Å", "O": "1 C at 1.24 Å", "N": "1 C at 1.16 Å", "S": "2 C at 1.71 and 1.75 Å (96° apart)"}, "lowest_mixture_of_other_formulas": [{"formula": "C", "share_of_atoms": 0.337}, {"formula": "CH4", "space_group": "I-43m", "share_of_atoms": 0.272, "formation_energy_eV_per_atom": -0.258, "structure_is_from": "the Materials Project"}, {"formula": "(NH4)2S", "space_group": "Fm-3m", "share_of_atoms": 0.179, "formation_energy_eV_per_atom": -0.377, "structure_is_from": "OQMD"}, {"formula": "H2O", "space_group": "R-3", "share_of_atoms": 0.13, "formation_energy_eV_per_atom": -1.067, "structure_is_from": "the Materials Project"}, {"formula": "(NH4)2S5", "space_group": "P2_1/c", "share_of_atoms": 0.082, "formation_energy_eV_per_atom": -0.3, "structure_is_from": "the Materials Project"}], "energy_above_that_mixture_meV_per_atom": 218}, "measured": ["Measured at 296 K: a = 6.152 Å, b = 7.855 Å, c = 10.302 Å, α = 103.06°, β = 91.58° and γ = 104.74° (Acta Chemica Scandinavica, 1991; COD 1559459). The relaxed volume is 8.3% smaller. In the measured cell, the relaxed fractional coordinates put every atom but H within 0.15 Å of its measured place, and every H within 0.34 Å. A measured place of H is often rough, above all where it was found with X-rays, which hardly see H and put it too near the atom that it is bonded to.", "Measured: volume 10.15 Å³/atom (296 K, diffraction).", "Measured: volume 10.03 Å³/atom (223 K, diffraction)."], "structure": {"cell": {"a": 5.855, "b": 7.816, "c": 9.953, "alpha": 102.03, "beta": 93.68, "gamma": 104.3}, "sites": [["C", "2i", 0.0509, 0.3805, 0.1608], ["C", "2i", 0.0542, 0.1256, 0.2844], ["C", "2i", 0.077, 0.3244, 0.2989], ["C", "2i", 0.1223, 0.9764, 0.6629], ["C", "2i", 0.2234, 0.0372, 0.2162], ["C", "2i", 0.2695, 0.3962, 0.0842], ["C", "2i", 0.3445, 0.2218, 0.0398], ["C", "2i", 0.3967, 0.2357, 0.5817], ["C", "2i", 0.427, 0.1473, 0.1606], ["H", "2i", 0.0142, 0.5133, 0.1827], ["H", "2i", 0.0572, 0.6389, 0.6378], ["H", "2i", 0.1029, 0.7146, 0.9071], ["H", "2i", 0.1988, 0.1174, 0.9719], ["H", "2i", 0.2491, 0.4032, 0.3569], ["H", "2i", 0.2487, 0.9176, 0.6078], ["H", "2i", 0.2355, 0.4461, -0.0079], ["H", "2i", 0.4188, 0.5002, 0.1497], ["H", "2i", 0.4913, 0.2462, 0.9775], ["H", "2i", 0.5287, 0.2608, 0.2441], ["H", "2i", 0.4583, 0.9402, 0.8723], ["O", "2i", 0.1924, 0.872, 0.2032], ["N", "2i", 0.4464, 0.7337, 0.483], ["S", "2i", 0.1614, 0.2087, 0.675]], "relaxed_in": "r²SCAN+rVV10", "before_relaxation": {"source": "a measured one from the Crystallography Open Database", "space_group": "P-1", "cell": {"a": 6.152, "b": 7.855, "c": 10.302, "alpha": 103.06, "beta": 91.58, "gamma": 104.74}, "sites": [["C", "2i", 0.0421, 0.3723, 0.1614], ["C", "2i", 0.043, 0.1246, 0.285], ["C", "2i", 0.061, 0.3222, 0.2951], ["C", "2i", 0.1232, 0.9769, 0.6646], ["C", "2i", 0.2115, 0.0398, 0.217], ["C", "2i", 0.2556, 0.3935, 0.0893], ["C", "2i", 0.3364, 0.2248, 0.0482], ["C", "2i", 0.3859, 0.2332, 0.5795], ["C", "2i", 0.4078, 0.1527, 0.1652], ["H", "2i", 0.011, 0.498, 0.184], ["H", "2i", 0.053, 0.65, 0.656], ["H", "2i", 0.085, 0.721, 0.888], ["H", "2i", 0.215, 0.125, 0.98], ["H", "2i", 0.215, 0.396, 0.351], ["H", "2i", 0.227, 0.934, 0.621], ["H", "2i", 0.23, 0.44, 0.005], ["H", "2i", 0.374, 0.482, 0.149], ["H", "2i", 0.466, 0.251, 0.988], ["H", "2i", 0.473, 0.248, 0.236], ["H", "2i", 0.499, 0.932, 0.857], ["O", "2i", 0.1842, 0.8766, 0.2029], ["N", "2i", 0.4653, 0.7396, 0.4841], ["S", "2i", 0.1621, 0.2078, 0.6729]]}}, "notes_on_the_results": {"notes": ["DFT reaches this structure both by itself and after a learned potential has taken the relaxation's first steps. No distortion of lower symmetry was looked for, except any that an order of spins or orbitals brings, so the crystal may be unstable against one.", "Its volume ends 8% smaller than in the measured structure from which it began. The calculation leaves out thermal and zero-point expansion.", "The strongest bonds, judged by their lengths, form separate C₉H₁₁ONS groups, and the shortest contact between those is H–N at 2.28 Å. Between atoms other than H it is C–C at 3.29 Å.", "No moments survive from a start with parallel spins.", "The band gap is indirect, from the zone-boundary point k = (0.5, 0, 0) to the zone-boundary point k = (0.5, −0.5, 0.5). The least direct gap lies at the zone-boundary point k = (0.5, −0.5, 0.5). Here k is in the reciprocal axes of the conventional cell."]}, "run_times": {"relaxation_and_ground_state": ["The learned potential PET-MAD, first guess at the structure, which DFT may not use (46 atoms): 23 s on 4 vCPUs (AMD EPYC).", "r²SCAN+rVV10 single point, 2 runs (46 atoms, 24 k-points, spin-polarised): 13 to 14 s each on 16 vCPUs (Intel Xeon).", "r²SCAN+rVV10 relaxation, 5 runs (46 atoms): from 12 s (24 k-points, 2 steps) to 50 s (24 k-points, 15 steps) on 16 vCPUs, summing to 2.5 min.", "r²SCAN+rVV10 single point with band energies, 2 runs (46 atoms, 24 k-points): 14 s (bands at 54 k-points) and 16 s (bands at 118 k-points) on 16 vCPUs (Intel Xeon).", "Together these used 57 vCPU-minutes."]}}